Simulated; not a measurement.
{"formula": "BaSrAgGe3", "space_group": "Fmmm", "property": "electric field gradients and quadrupole couplings", "method": {"name": "r²SCAN", "program": "dft", "known_error": "In our tests on 74 crystals, 83 quadrupole couplings of various elements lay typically 10% from the measured ones, and within 25% four times in five, though small ones can be far off."}, "notes": ["The gradients are for atoms at rest. Vzz is the tensor's principal value of largest size. A coupling is the size of eQVzz/h, for the isotope's tabulated quadrupole moment Q (Stone, IAEA, INDC(NDS)-0833, 2021). A site's number counts its element's sites in the structure's order."], "caution": "Some of these results are doubtful; see the notes after them.", "values": {"sites": {"Ba": {"Vzz_1e21_V_per_m2": 3.53, "asymmetry": 0.14, "Vzz_axis": "along a", "isotope": "137Ba", "quadrupole_coupling_size_MHz": 20.1, "highest_NQR_line_MHz": 10.1}, "Sr": {"Vzz_1e21_V_per_m2": 0.25, "asymmetry": 0.46, "isotope": "87Sr", "quadrupole_coupling_size_MHz": 1.82, "highest_NQR_line_MHz": 0.298}, "Ag": {"Vzz_1e21_V_per_m2": 13.1, "asymmetry": 0.14}, "Ge1": {"Vzz_1e21_V_per_m2": -7.44, "asymmetry": 0.81, "isotope": "73Ge", "quadrupole_coupling_size_MHz": 35.3, "highest_NQR_line_MHz": 5.55}, "Ge2": {"Vzz_1e21_V_per_m2": 5.6, "asymmetry": 0.43, "isotope": "73Ge", "quadrupole_coupling_size_MHz": 26.5, "highest_NQR_line_MHz": 4.36}}}, "structure": {"cell": {"a": 8.779, "b": 9.56, "c": 15.27}, "sites": [["Ba", "8f", 0.25, 0.25, 0.25], ["Sr", "8h", 0, 0.2439, 0], ["Ag", "8i", 0, 0, 0.3358], ["Ge", "8i", 0, 0, 0.162], ["Ge", "16n", 0.2468, 0, 0.0804]], "relaxed_in": "r²SCAN", "starting_structure": "a calculated one from the Open Quantum Materials Database"}, "ground_state": {"method": "r²SCAN", "program": "dft", "energy_above_hull_meV_per_atom": 12, "magnetic_order": "none"}, "notes_on_the_results": {"notes": ["At Sr, Ag, Ge1 and Ge2, a coarser mesh of k-points may change the gradient by up to a quarter, or by 0.04 × 10²¹ V/m² where it is small.", "Where the asymmetry is near 1, Vzz's sign and axis say little."]}, "run_times": {"this_property": ["r²SCAN single point with electric field gradients, 2 runs (12 atoms): 11 s (288 k-points) and 28 s (600 k-points) on 16 vCPUs."]}}